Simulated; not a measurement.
{"formula": "CsK3Au2H6", "space_group": "P-3m1", "property": "relaxed structure and formation energy", "method": {"name": "r²SCAN", "program": "dft", "known_error": "On compounds other than oxides and halides in our tests, it missed measured formation enthalpies by 0.06 eV per atom and volumes by 1.6% on average. Its competing phases and elements may have used any of our builds. Put on one zero, their energies agreed within 0.13 meV per atom in nine of ten, but about one magnetic run in fifty ended in another state."}, "notes": ["A learned potential took the relaxation's first steps, and DFT finished it. No distortion of lower symmetry was looked for, except any that an order of spins or orbitals brings, so the crystal may be unstable against one.", "The values with spin–orbit coupling rest on a further run, with no atom moved. All the others leave it out.", "The hull is built from a list of measured and predicted phases of these elements, in the same method. Most of those were relaxed by a learned potential and then loosely by DFT, which in a few left the potential's cell as it was.", "In our tests the cohesive energies of 22 transition metals missed by 0.4 eV per atom on average, and a compound carries its elements' errors in proportion.", "The formation energy leaves out zero-point energy, which matters with so much hydrogen.", "A label such as K1 counts that element's sites, in the structure's order.", "The formation energy is relative to bcc Cs, bcc K, fcc Au and H₂ molecules.", "Our list of phases has no other structure of this formula, so none was compared.", "The gap in r²SCAN is typically 20 to 30% too narrow, by our tests."], "structure": {"cell": {"a": 6.209, "c": 8.476}, "sites": [["Cs", "1a", 0, 0, 0], ["K", "1b", 0, 0, 0.5], ["K", "2d", "1/3", "2/3", 0.327], ["Au", "2d", "1/3", "2/3", 0.7147], ["H", "6i", 0.1747, 0.8253, 0.7153]], "relaxed_in": "r²SCAN", "before_relaxation": {"source": "a calculated one from the Alexandria database", "space_group": "P-3m1", "cell": {"a": 6.206, "c": 8.402}, "sites": [["Cs", "1a", 0, 0, 0], ["K", "1b", 0, 0, 0.5], ["K", "2d", "1/3", "2/3", 0.3179], ["Au", "2d", "1/3", "2/3", 0.7187], ["H", "6i", 0.1728, 0.8272, 0.7195]]}}, "values": {"formation_energy_eV_per_atom": -0.25, "energy_above_hull_meV_per_atom": 60, "cohesive_energy_eV_per_atom": 2.26, "band_gap_eV": 1.67, "gap_is_direct": true, "least_direct_gap_eV": 1.67, "density_g_per_cm3": 3.81, "volume_Å3_per_atom": 23.58, "magnetic_order": "none", "formation_energy_with_spin_orbit_eV_per_atom": -0.257, "band_gap_with_spin_orbit_eV": 1.65, "least_direct_gap_with_spin_orbit_eV": 1.65, "dimensions_of_bonding": 3, "is_polar": false, "nearest_neighbours_Å": {"Au–H": 1.71, "K–H": 2.62, "Cs–H": 3.06}, "neighbours": {"Cs": "6 H at 3.06 Å", "K1": "6 H at 2.62 Å [KH₆ octahedron, angles 77 to 103°]", "K2": "9 H (6 at 3.13 and 3 at 3.71 Å) and 4 Au (1 at 3.29 and 3 at 3.60 Å)", "Au": "3 H at 1.71 Å [AuH₃ trigonal plane]", "H": "1 Au at 1.71 Å, 4 K (1 at 2.62, 2 at 3.13 and 1 at 3.71 Å) and 1 Cs at 3.06 Å"}, "shortest_distances_of_other_pairs_Å": {"K–K": 3.87}, "lowest_mixture_of_other_formulas": [{"formula": "KH", "space_group": "Fm-3m", "share_of_atoms": 0.333, "formation_energy_eV_per_atom": -0.292, "structure_is_from": "the Materials Project"}, {"formula": "CsAuH2", "space_group": "I4/mcm", "share_of_atoms": 0.333, "formation_energy_eV_per_atom": -0.33, "structure_is_from": "our own calculations"}, {"formula": "KAuH2", "space_group": "P4/mbm", "share_of_atoms": 0.333, "formation_energy_eV_per_atom": -0.306, "structure_is_from": "our own calculations"}], "energy_above_that_mixture_meV_per_atom": 60}, "notes_on_the_results": {"notes": ["No moments survive from a start with parallel spins.", "The band gap is direct, at Γ."]}, "run_times": {"relaxation_and_ground_state": ["The learned potential PET-MAD, first guess at the structure, which DFT may not use (12 atoms): 7 s on 4 vCPUs (Intel Xeon).", "r²SCAN single point, 3 runs (12 atoms): from 7 s (36 k-points) to 12 s (144 k-points) on 4 vCPUs (Intel Xeon), summing to 29 s.", "r²SCAN relaxation (12 atoms, 36 k-points, 7 steps): 10 s on 4 vCPUs (Intel Xeon).", "r²SCAN single point with band energies, 2 runs (12 atoms, 36 k-points): 10 s (bands at 15 k-points) and 16 s (bands at 46 k-points) on 4 vCPUs (Intel Xeon).", "r²SCAN+SOC single point with band energies (12 atoms, 36 k-points, bands at 9 k-points): 5 s on 16 vCPUs (Intel Xeon).", "Together these used 6.1 vCPU-minutes."]}}